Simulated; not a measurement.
{"formula": "Rb2BeSiO4", "space_group": "Fddd", "property": "orbital make-up of the electronic states", "method": {"name": "r²SCAN, with Löwdin's projections of the states", "program": "our DFT code", "known_error": "In our tests on 61 crystals, our DFT code and VASP agreed within 0.05 eV on a centre and 1 point on a share nine times in ten, but another choice of orbitals often changes a share by 10 to 60% of itself, and typically moves a centre by 0.1 eV, or by 0.3 for an early metal's d and 0.7 for a metal's p."}, "notes": ["Our DFT code projects the states on free atoms' orbitals, made orthogonal by Löwdin's method, and our own script averages over energy, so counts and shares are approximate.", "A shell's centre is the mean energy of the middle 80% of its filled states, over all its element's atoms, and its marks are the means around their 10% and 90% points. Its count includes its share of the bonds, so a formally empty shell has one too.", "What a shell has below the lowest energy that is counted, as in the 2s bands of N, O and F, is left out, so its count can be short.", "Energies are from the valence-band top, and states are counted down to −12 eV, or −17 for Rb 4p. A shell may have gaps between its marks, so its centre is a mean and needn't be a level. Weight in a distant band can pull a mark far out, and the centre too.", "The shares of the highest filled and the lowest empty state are means over any states that are degenerate with them. Those within 0.3 eV can differ, since a flatter band nearby can outweigh that state.", "These states are calculated without spin–orbit coupling, which would split Rb 4p.", "The remaining notes are on the crystal's structure and ground state.", "The gap in r²SCAN is typically 20 to 30% too narrow, by our tests."], "caution": "Some of these results are doubtful; see the notes after them.", "structure": {"origin_choice": 2, "cell": {"a": 4.434, "b": 11.487, "c": 20.181}, "sites": [["Rb", "16g", 0.125, 0.125, 0.2969], ["Be", "8a", 0.125, 0.125, 0.125], ["Si", "8b", 0.125, 0.125, 0.625], ["O", "32h", 0.1221, 0.2987, 0.8332]], "relaxed_in": "r²SCAN", "starting_structure": "a calculated one from the Alexandria database"}, "values": {"filled_shells": {"Rb 4p": {"electrons_per_atom": 5.9, "centre_eV": -9.16, "lower_mark_eV": -9.5, "upper_mark_eV": -8.9}, "Si 3p": {"electrons_per_atom": 0.9, "centre_eV": -3.61, "lower_mark_eV": -4.6, "upper_mark_eV": -2.2}, "O 2p": {"electrons_per_atom": 5.1, "centre_eV": -2.05, "lower_mark_eV": -4.4, "upper_mark_eV": -0.5}}, "shares_within_0.3_eV_of_the_valence_band_top_percent": {"O 2p": 98, "the rest": 2}, "shares_within_0.3_eV_of_the_conduction_band_bottom_percent": {"O 2p": 2, "the rest": 98}, "shares_of_the_highest_filled_state_percent": {"O 2p": 99, "the rest": 1}, "shares_of_the_lowest_empty_state_percent": {"O 2p": 1, "the rest": 99}}, "ground_state": {"method": "r²SCAN", "program": "our DFT code", "energy_above_hull_meV_per_atom": 54, "magnetic_order": "none"}, "notes_on_the_results": {"notes": ["The highest energy at which Rb 4p holds most of the states is −8.80 eV, and the next band begins 3.35 eV above that.", "The rest of the states lies in shells that aren't named, such as most elements' outer s, or in no orbital, as between the atoms. At the conduction-band bottom it is so large that the named shells are a poor description. Most metals' empty p shells aren't projected on, so their neighbours' counts and shares take in part of that weight.", "The remaining notes are on the crystal's structure and ground state.", "The crystal lies 54 meV per atom above another structure of this formula, one from our own calculations in space group Cmc2_1."]}, "run_times": {"this_property": ["Our DFT code, r²SCAN single point with density of states (16 atoms, 6×6×6 k-mesh, 14×14×14 k-mesh for the density of states): 75 s on 16 vCPUs (Intel Xeon)."]}}